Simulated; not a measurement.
{"formula": "La2YMg", "space_group": "P4mm", "property": "orbital make-up of the electronic states", "method": {"name": "r²SCAN, with Löwdin's projections of the states", "program": "our DFT code", "known_error": "In our tests on 61 crystals, our DFT code and VASP agreed within 0.05 eV on a centre and 1 point on a share nine times in ten, but another choice of orbitals often changes a share by 10 to 60% of itself, and typically moves a centre by 0.1 eV, or by 0.3 for an early metal's d and 0.7 for a metal's p."}, "notes": ["Our DFT code projects the states on free atoms' orbitals, made orthogonal by Löwdin's method, and our own script averages over energy, so counts and shares are approximate.", "A shell's centre is the mean energy of the middle 80% of its filled states, over all its element's atoms, and its marks are the means around their 10% and 90% points. Its count includes its share of the bonds, so a formally empty shell has one too.", "Energies are from the Fermi level, and states are counted down to −12 eV, or −17 for La 5d and Y 4d. A shell may have gaps between its marks, so its centre is a mean and needn't be a level. Weight in a distant band can pull a mark far out, and the centre too.", "Densities of states are of both spins, and are converged to about 5%, except beside narrow peaks and in dips. Those at the Fermi level are averaged over about 0.1 eV, so beside a steep edge they take in its tail.", "The rest of the states lies in shells that aren't named, such as most elements' outer s, or in no orbital, as between the atoms. Most metals' empty p shells aren't projected on, so their neighbours' counts and shares take in part of that weight.", "The d shells of La and Y are wide enough to take in part of the neighbours' states, so their weight in the filled states and at the Fermi level can be too high.", "The f shell of La is empty in the free atom, so its count is mixed in from other states, and its weight in the filled states and at the Fermi level depends much on the projection.", "The remaining notes are on the crystal's structure and ground state.", "r²SCAN can give a metal moments that are too large, or that the real one lacks, and can choose the wrong order."], "values": {"filled_shells": {"La 5d": {"electrons_per_atom": 2.4, "centre_eV": -0.94, "lower_mark_eV": -2.1, "upper_mark_eV": -0.2}, "La 4f": {"electrons_per_atom": 0.1, "centre_eV": -0.61, "lower_mark_eV": -1.4, "upper_mark_eV": -0.1}, "Y 4d": {"electrons_per_atom": 2.1, "centre_eV": -0.96, "lower_mark_eV": -2.4, "upper_mark_eV": -0.2}}, "states_at_the_fermi_level_per_eV_per_atom": 0.88, "mean_states_per_eV_per_atom_in_ranges_from_the_fermi_level": {"−1.5 to 0 eV": 1.19, "−0.3 to 0 eV": 0.97, "0 to 0.3 eV": 0.96, "0 to 1.5 eV": 1.26}, "shares_at_the_fermi_level_percent": {"La 5d": 52, "Y 4d": 25, "La 4f": 6, "the rest": 18}, "states_at_the_fermi_level_per_eV_per_atom_of_its_element": {"La 5d": 0.91, "La 4f": 0.098, "Y 4d": 0.88}}, "structure": {"cell": {"a": 3.812, "c": 9.227}, "sites": [["La", "1a", 0, 0, 0], ["La", "1b", 0.5, 0.5, 0.2812], ["Y", "1a", 0, 0, 0.5522], ["Mg", "1b", 0.5, 0.5, 0.7609]], "relaxed_in": "r²SCAN", "starting_structure": "a calculated one from the Alexandria database"}, "ground_state": {"method": "r²SCAN", "program": "our DFT code", "energy_above_hull_meV_per_atom": 16, "magnetic_order": "antiferromagnetic"}, "notes_on_the_results": {"notes": ["Within 1.5 eV of the Fermi level the density of states, per eV and atom and averaged over about 0.1 eV, is highest (2.28) at the upper end of that range. Within 1.5 eV of the Fermi level it is lowest (0.84) at +0.55 eV."]}, "run_times": {"this_property": ["Our DFT code, r²SCAN single point with density of states, 2 runs (8 atoms, 243 k-points, 1,156-point k-mesh for the density of states, spin-polarised): 45 s to 1.8 min each on 16 vCPUs (AMD EPYC)."]}}